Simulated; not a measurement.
{"property": "capture of carriers at a defect's level", "host": "monoclinic ZrO₂", "formula": "ZrO2", "space_group": "P2_1/c", "defect": "Ir on a site of Zr", "symbol": "Ir_Zr", "level": "(+2/+1)", "series": ["Capture at the levels of Ir_Zr in monoclinic ZrO₂", "Capture at the (+2/+1) level of Ir_Zr in monoclinic ZrO₂, alone and with a neighbouring defect", "Capture at the (+2/+1) level of defects on a site of Zr in monoclinic ZrO₂", "Capture at the (+2/+1) level of Ir on a cation's site, in several hosts"], "method": "Every value is calculated by DFT, and not measured, in our plane-wave PAW DFT code. Each is under its method's name: the screened hybrid HSE06; DD-r²SCAN, which is r²SCAN with a share of 1/ε∞ = 0.206 of unscreened exact exchange; the middle-range hybrid HISS; or plain r²SCAN, whose gap is too narrow. The cell has 144 sites, on r²SCAN's lattice, with one mean-value k-point and smooth cutoffs centred on 510 eV (HSE06 and HISS) and 570 eV (DD-r²SCAN and r²SCAN). Each charge's start came from a search of many sites, shapes and spins in r²SCAN and HSE06. HSE06 relaxed those starts. To find two states that a downhill path joins, one charge's structure is then given the other charge and relaxed. Each method relaxed both states at those spins, and followed each along the line through the minima, with closed shells kept unpolarised. Lower electronic states were searched for at both minima's structures, and not at the other points. The points take a looser SCF tolerance than the default, which moved a test's energy by under 0.2 meV. Where the carrier leaves its orbital on the defect, the difference of the two curves is extended as a straight line. Levels have Kumagai and Oba's correction (Phys. Rev. B 89, 195205), and count from that method's own band edges. The ions beyond the cell are added, as a second vibration that a point charge displaces, to the relaxation energies, Huang–Rhys factors, light, barriers and cross-sections. Cross-sections follow Alkauskas, Yan and Van de Walle (Phys. Rev. B 90, 075202), on each method's anharmonic curves. All take HSE06's electron–phonon coupling with the bands within 26 meV of the edge, uncorrected for the cell's charge, and a point charge's Sommerfeld factor at HSE06's harmonic mean mass. That analysis is by our own code. There is no spin–orbit coupling, dispersion term, vibrational entropy or narrowing of the gap by vibrations.", "lab_check": {"result": "This kind missed most of the marks that were set before it was compared with measurements. Only its levels passed. The figures are HSE06's, mostly for Si, Ge and GaN, and no gate oxide or silicon nitride was checked.", "levels": "Passed in HSE06 and DD-r²SCAN, and missed in the other two. 55 of 57 were found, and missed by 0.13 eV on average (10% of the gap), and by up to 0.67. DD-r²SCAN's missed by 0.13, HISS's by 0.18 and r²SCAN's by 0.28. Differences within a host missed by 0.14 eV, which is 90% of their mean size, though those over 0.2 eV had the right sign in 93% of pairs. The only three in oxides (Ga₂O₃ and ZnO) were all about 0.4 eV too shallow (34 to 71% of their depth). HSE06's gaps of GaN and AlN are 8% too narrow, and the other hybrids' 5 to 16% too wide. Oxides' gaps may be further off.", "relaxation_energies": "Missed. 20 were too large by 0.17 eV on average (53% of the measured mean), as an offset and not a factor, and the other hybrids' were larger still. In GaN about 0.07 eV of that comes from how the measured ones are defined. Changes within a host were good to 28%, and those over 0.1 eV had the right sign in 96% of pairs. Ten phonon energies were 37% too low, largely as they leave out the ions beyond the cell.", "light": "Missed. All 16 energies were too low, by 0.45 eV on average (17%; DD-r²SCAN's missed by 12% and HISS's by 11%) and by up to 1.3 in ZnO, though changes over 0.2 eV within a host all had the right sign. Ten widths in GaN were within 11% on average, but their order was unreliable.", "cross_sections": "Missed badly. 30 of 44 got a value. The 16 that release under three times their relaxation energy were off by a median factor of 10, and by up to 10⁵. The other 14 were off by a median factor of about 6,000, and by up to 10¹⁰ or more, nearly all too low, as were all 7 at attractive centres.", "barriers": "Missed. The cross-sections' own had a value for only 11, which missed by 0.02 eV on average, or as much as their size. Of the 16 classical barriers on the curves, 8 were under 0.1 eV, and the rest were 0.12 to 2.3 eV. So a high barrier or a small cross-section here doesn't show that the real capture is slow."}, "known_error": "A random sample, of 69 levels of 25 defects, was repeated in HSE06 in a cell about twice as large, at one k-point. In gaps over 2 eV the levels moved by 0.3% of the gap on average, the relaxation energies by 1.5% of their mean and the barriers by 5% of theirs. In narrower gaps those were 1.3%, 7% and 27%, the last mostly in a few cases. Cross-sections typically moved under twofold, but at worst by over 10⁵ (in Ge). By the later, fuller set of those repeats, about one in nine distances between the minima, and one in seven Huang–Rhys factors, moved by 10% or more. Searching 26 crossings in all coordinates changed their barriers by about 20% of their mean, and lowered 5 by over 0.1 eV. In a small cell, VASP's HSE06 repeated 172 sums of the two relaxation energies to 0.3% of their mean in the wider gaps, and to 0.5% in the narrower. In one more it ended in another electronic state, and was 55% higher. A barrier that rests on an extended curve is rough. Searching 47 defects again, with three times the random moves, found a state that was over 0.1 eV lower at 5 of their 154 stable charges (3%), all in oxides.", "definitions": "Q is the mass-weighted distance along the straight line from the higher charge's minimum (x = 0) to the lower's (x = 1). A charge's relaxation energy is its energy at the other's structure above its own minimum. Its phonon energy is from the cell's curvature along Q about that minimum, and its Huang–Rhys factor counts the phonons in its relaxation. A barrier on the curves is the least classical energy at which the two states meet, with the carrier at its band's edge. Tunnelling or a crossing off the line can make a real activation energy far lower, and a repulsive centre's field adds to it. Marcus's is (released − λ)²/4λ, for the mean relaxation energy λ, where the two are within twofold. A capture is inverted if it releases more than the final charge's relaxation energy. Light's energies are vertical ones, between the level and that band's edge. They're given where they lie in the gap and both charges keep the carrier on the defect, and don't show that it glows. A width is at half height, for a Gaussian. It takes one vibration along the line for all those in the cell, and so is narrower than they would give wherever soft and stiff ones both take part. A cross-section is for direct capture by many phonons alone, into one final structure, and is the coefficient over √(3kT/m), with the density-of-states mass. It leaves out capture through excited or hydrogen-like states, other vibrations, Auger capture and light, so a real one can be far larger. The carrier is taken to be in its band, though many oxides trap holes by themselves. A host's atom between the sites, with an empty site beside it, has sometimes just swung aside by about 1 Å, with its bonds whole. A small v is a vacancy.", "notes_with_values_in_HSE06_unless_they_name_another_method": ["In this host HSE06 traps a hole with no defect, about 0.18 eV from its band's edge. So a defect binds one only by as much as its level is deeper than that.", "Some of these results are doubtful; see the notes after them."], "band_gap_eV": {"HSE06": 5.29, "DD-r²SCAN": 6.01, "HISS": 6.14, "r²SCAN": 4.15}, "level_above_valence_band_eV": {"HSE06": 1.1, "DD-r²SCAN": 1.41, "HISS": 1.33, "r²SCAN": 0.64}, "distance_between_the_minima_u½Å": {"HSE06": 1.68, "DD-r²SCAN": 1.67, "HISS": 1.69, "r²SCAN": 1.5}, "longest_move_of_an_atom_Å": {"HSE06": 0.16, "DD-r²SCAN": 0.16, "HISS": 0.16, "r²SCAN": 0.14}, "part_of_each_relaxation_energy_from_ions_beyond_the_cell_eV": 0.27, "states": [{"charge": 2, "net_spin_μB": 3, "structure_in_HSE06": "One Ir lies 0.30 Å from a 7-fold site of Zr, with 6 O at 1.86 to 2.02 Å.", "relaxation_energy_eV": {"HSE06": 0.81, "DD-r²SCAN": 0.84, "HISS": 0.89, "r²SCAN": 0.68}, "phonon_energy_meV": {"HSE06": 43, "DD-r²SCAN": 44, "HISS": 45, "r²SCAN": 42}, "Huang_Rhys_factor": {"HSE06": 16.0, "DD-r²SCAN": 16.0, "HISS": 17.0, "r²SCAN": 13.0}}, {"charge": 1, "net_spin_μB": 2, "structure_in_HSE06": "One Ir lies 0.31 Å from a 7-fold site of Zr, with 6 O at 1.86 to 2.11 Å.", "relaxation_energy_eV": {"HSE06": 0.88, "DD-r²SCAN": 0.89, "HISS": 0.96, "r²SCAN": 0.74}, "phonon_energy_meV": {"HSE06": 41, "DD-r²SCAN": 42, "HISS": 43, "r²SCAN": 42}, "Huang_Rhys_factor": {"HSE06": 18.0, "DD-r²SCAN": 18.0, "HISS": 19.0, "r²SCAN": 14.0}}], "electron_capture": {"reaction": "Ir_Zr(+2) + e⁻ → Ir_Zr(+1)", "centre": "attractive", "energy_released_eV": {"HSE06": 4.19, "DD-r²SCAN": 4.6, "HISS": 4.81, "r²SCAN": 3.51}, "barrier_rests_on_an_extended_curve_in": "HSE06, DD-r²SCAN, HISS and r²SCAN", "barrier_on_the_curves_eV": {"HSE06": "over 2.5", "DD-r²SCAN": "over 2.5", "HISS": "over 2.5", "r²SCAN": "over 2.5"}, "Marcus's_barrier_eV": {"HSE06": "over 2.5", "DD-r²SCAN": "over 2.5", "HISS": "over 2.5", "r²SCAN": "over 2.5"}, "emitted_light_eV": {"HSE06": 3.32, "DD-r²SCAN": 3.7, "HISS": 3.85, "r²SCAN": 2.77}, "its_width_at_0_K_eV": {"HISS": 0.56}, "absorbed_light_that_frees_the_carrier_eV": {"HSE06": 5.01, "DD-r²SCAN": 5.43, "HISS": 5.69}, "doubts_on_the_cross_section": "In HSE06 the capture releases over three times its relaxation energy, where one vibration gives far too little, and other routes usually take over. An attractive centre often captures much faster through its hydrogen-like states.", "direct_multiphonon_cross_section_at_300_K_cm²": {"HSE06": "under 1e-24", "DD-r²SCAN": "under 1e-24", "HISS": "under 1e-24", "r²SCAN": "under 1e-24"}, "in_HSE06": {"coupling_eV_per_u½Å": 0.0073, "coupling_taken_at": "Ir_Zr(+1)", "Sommerfeld_factor_at_300_K": 19.0}}, "hole_capture": {"reaction": "Ir_Zr(+1) + h⁺ → Ir_Zr(+2)", "centre": "repulsive", "energy_released_eV": {"HSE06": 1.1, "DD-r²SCAN": 1.41, "HISS": 1.33, "r²SCAN": 0.64}, "barrier_on_the_curves_eV": {"HSE06": 0.03, "HISS": 0.06, "r²SCAN": 0.0}, "Marcus's_barrier_eV": {"HSE06": 0.02, "DD-r²SCAN": 0.09, "HISS": 0.04, "r²SCAN": 0.0}, "emitted_light_eV": {"HSE06": 0.28, "DD-r²SCAN": 0.58, "HISS": 0.44}, "absorbed_light_that_frees_the_carrier_eV": {"HSE06": 1.97, "DD-r²SCAN": 2.31, "HISS": 2.29, "r²SCAN": 1.38}, "doubts_on_the_cross_section": "In HSE06 the curves cross close to the minimum at which the coupling was taken, where a coupling that is linear in the move vanishes, so the cross-section may be off tenfold or more, mostly by being too small.", "direct_multiphonon_cross_section_at_300_K_cm²": {"HSE06": 1.6e-19, "DD-r²SCAN": 4.9e-20, "HISS": 1e-19}, "its_range_among_the_hybrids_in_decades": 0.5, "in_HSE06": {"coupling_eV_per_u½Å": 0.015, "coupling_taken_at": "Ir_Zr(+1)", "Sommerfeld_factor_at_300_K": 0.0033, "coefficient_at_300_K_cm³_per_s": 1e-12, "cross_section_cm²": {"150 K": 2.2e-20, "450 K": 4.3e-19}, "its_activation_energy_near_300_K_eV": 0.07}}, "agreement_between_methods": {"the_level_lies": {"in the gap's lower half": "HSE06, DD-r²SCAN, HISS and r²SCAN"}, "the_lower_barrier_on_the_curves_is": {"the hole's": "HSE06, DD-r²SCAN, HISS and r²SCAN"}, "the_electron's_capture_is": {"inverted": "HSE06, DD-r²SCAN, HISS and r²SCAN"}, "the_hole's_capture_is": {"inverted": "HSE06, DD-r²SCAN and HISS", "not inverted": "r²SCAN"}, "range_of_λ_among_the_hybrids_as_percent_of_its_mean": 9}, "atoms_in_HSE06": {"orbital_that_takes_the_carrier": "By Löwdin's projections at x = 0.5 and one k-point, which can make like atoms differ, it has 55% on Ir1 (mostly d), 11% on O2 (mostly p), 10% on O4 (mostly p) and 8% on O5 (mostly p), and 1% on the half of the atoms that is furthest from the defect.", "bonds_and_near_distances_that_change_most_Å_from_+2_to_+1": ["O4–Zr4 2.666 → 2.477", "O4–Ir1 1.938 → 2.111", "Zr1–O4 2.293 → 2.190", "Zr3–O2 2.180 → 2.084", "O5–Ir1 1.975 → 2.067", "Zr2–O4 2.346 → 2.265"], "columns": "atom | place at x = 0, in Å from the defect's middle | move to x = 1, in Å | moments at x = 0 and 1, in μB | Bader charges likewise", "nearest_atoms": ["Ir1 | 0.00 0.00 0.00 | -0.03 -0.02 -0.01 | 1.61 1.21 | 2.39 2.15", "O1 | -0.90 -1.35 0.91 | -0.03 -0.02 -0.01 | 0.38 0.35 | -1.00 -1.05", "O2 | -1.55 1.03 -0.09 | -0.07 0.03 0.00 | 0.26 0.10 | -1.07 -1.15", "O3 | -0.68 -0.74 -1.65 | -0.01 -0.01 -0.01 | 0.12 0.09 | -1.15 -1.14", "O4 | 0.73 1.03 1.47 | 0.02 0.12 0.10 | 0.22 0.03 | -1.15 -1.27", "O5 | 1.52 -1.12 -0.56 | 0.05 -0.05 -0.06 | 0.13 0.03 | -1.21 -1.27", "O6 | 1.07 1.38 -1.01 | -0.01 -0.01 0.02 | 0.05 0.06 | -1.25 -1.27", "Zr1 | 2.34 2.47 0.67 | -0.04 -0.03 0.02 | 0.01 0.01 | 2.74 2.73", "Zr2 | 1.91 0.22 3.33 | -0.02 0.03 -0.03 | 0.01 0.00 | 2.74 2.73", "Zr3 | -2.88 2.56 0.73 | 0.02 -0.02 -0.01 | 0.01 0.01 | 2.75 2.74", "Zr4 | -0.41 2.96 2.92 | 0.03 -0.04 -0.03 | 0.00 0.00 | 2.72 2.73"]}, "curves_in_HSE06": {"columns": "x | Q in u½Å | the cell's energy in eV above its own minimum, of Ir_Zr(+2) | of Ir_Zr(+1). Brackets mark a point that the curve leaves out, as one charge's electrons are changing their state there or before it, and a dash one that wasn't obtained.", "points": ["-1.75 | -2.94 | 2.642 | (5.078)", "-1.35 | -2.26 | 1.435 | (3.439)", "-0.93 | -1.56 | 0.630 | (2.172)", "-0.49 | -0.82 | 0.160 | (1.238)", "0.00 | 0.00 | 0.000 | (0.607)", "0.25 | 0.42 | 0.037 | 0.339", "0.50 | 0.84 | 0.145 | 0.148", "0.75 | 1.26 | 0.316 | 0.036", "1.00 | 1.68 | 0.545 | 0.000", "1.49 | 2.50 | 1.141 | 0.135", "2.03 | 3.41 | (1.819) | 0.596", "2.59 | 4.34 | – | 1.404", "3.15 | 5.30 | – | 2.613"]}, "host_crystal": {"primitive_cell_Å": ["5.1534 0.0000 -0.0098", "0.0000 5.2249 0.0000", "-0.8617 0.0000 5.2606"], "supercell_matrix": [[-1, -2, -1], [1, -2, 1], [-2, 1, 1]], "nearest_image_Å": 12.5, "means_over_directions_in_r²SCAN": {"optical_permittivity": 4.86, "static_permittivity": 20.1, "mean_longitudinal_optical_phonon_meV": 87}, "masses_of_one_band_and_valley_in_HSE06": {"electron": {"density_of_states": 3.1, "harmonic_mean": 1.4}, "hole": {"density_of_states": 3.3, "harmonic_mean": 2.6}}}, "notes_on_the_results": {"notes_with_values_in_HSE06_unless_they_name_another_method": ["In the search for starts Ir_Zr(+1) had another spin within 0.1 eV, so its spin is undecided.", "In HSE06, DD-r²SCAN and r²SCAN the carrier changes its orbital on the defect between the minima. The curves keep to one orbital, so barriers beyond that change are less sure."]}, "run_times": ["HSE06 relaxation and search for lower electronic states in our DFT code, 3 runs (144 atoms): 29 to 43 s each on one H100.", "HSE06 in our DFT code: both charges' relaxations, the points of both curves, and the searches for lower electronic states (144 atoms): 322 s on one H100.", "HSE06 relaxation of the perfect supercell, and band edges in the primitive cell, in our DFT code (144 atoms): 16 s on one H200.", "HSE06 electron–phonon couplings with the band edges in our DFT code (144 atoms): 175 s on one H100.", "DD-r²SCAN in our DFT code: both charges' relaxations, the points of both curves, and the searches for lower electronic states (144 atoms): 402 s on one H100.", "DD-r²SCAN relaxation of the perfect supercell, and band edges in the primitive cell, in our DFT code (144 atoms): 15 s on one H200.", "HISS in our DFT code: both charges' relaxations, the points of both curves, and the searches for lower electronic states (144 atoms): 369 s on one H100.", "HISS relaxation of the perfect supercell, and band edges in the primitive cell, in our DFT code (144 atoms): 33 s on one H200.", "r²SCAN in our DFT code: both charges' relaxations, the points of both curves, and the searches for lower electronic states (144 atoms): 1,248 s on 32 vCPUs (AMD EPYC 9755).", "r²SCAN relaxation of the perfect supercell, and band edges in the primitive cell, in our DFT code (144 atoms): 18 s on 32 vCPUs (Intel Xeon)."]}